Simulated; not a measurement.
{"series": "Permittivity and gap: perovskite SrZrO₃ with 1 Mg for Zr in 8 formula units, made neutral, in the lowest arrangement found, stress-free", "what_changes": "what makes it neutral", "about": "These values are gathered from the members' own records, and the series may have further members that aren't given here. A pair of members is compared in the methods that have both. The methods disagree on it if two put it in opposite orders, each by more than any stated margin, and it's otherwise too close to tell if one is within that margin. Signs are counted likewise. A percentage is null where the mean size is within the margin. Agreement between methods doesn't show that they're right.", "quantities": [{"quantity": "1000 over the mean static permittivity", "methods_and_checks": ["DFT in VASP at 0 K, in small ordered cells, from structures that the learned potential PET-MAD proposed. Each functional has its own relaxations. A ferroelectric cell's permittivity is that of one frozen domain. So a dopant or strain that makes it more polar can lower it here, and yet raise it at room temperature, by bringing the Curie point nearer. No such permittivity has a check against measurements. Of the checks against measurements that bear on such cells, r²SCAN+rVV10 passed 2 and missed 1, as the members' records say. It missed the check of changes with doping and alloying. A doped cell is one arrangement in one shape of cell, either of which can decide the sign of a change."], "members": [{"member": "1 O vacancy", "note": "By formal charges, its ions' shifts give a polarisation in µC/cm² of 4.5 in r²SCAN+rVV10, 4.6 in PBEsol and 4.6 in the LDA. Its own record lists a doubt.", "r²SCAN+rVV10": 34.4, "PBEsol": 32.4, "LDA": 35.9}, {"member": "1 W for Zr", "note": "As the cell repeats, its added W and Mg atoms form endless rows of sites under 4 Å apart.", "r²SCAN+rVV10": 23.3, "PBEsol": 21.2, "LDA": 26.1}, {"member": "2 La for Sr", "note": "As the cell repeats, its added La and Mg atoms form endless rows of sites under 4 Å apart. By formal charges, its ions' shifts give a polarisation in µC/cm² of 3.9 in r²SCAN+rVV10, 4.5 in PBEsol and 4.2 in the LDA. Its own record lists a doubt.", "r²SCAN+rVV10": 31.8, "PBEsol": 29.7, "LDA": 32.8}, {"member": "2 Nb for Zr", "note": "As the cell repeats, its added Mg and Nb atoms form endless sheets of sites under 4 Å apart.", "r²SCAN+rVV10": 22.8, "PBEsol": 21.3, "LDA": 24.9}, {"member": "2 Ta for Zr", "note": "As the cell repeats, its added Mg and Ta atoms form endless sheets of sites under 4 Å apart.", "r²SCAN+rVV10": 26.7, "PBEsol": 24.9, "LDA": 27.9}], "agreement": {"margin": 0.5, "all methods": {"on_each_member's_sign": {"agree": 5, "disagree": 0}, "on_each_pair's_order": {"agree": 9, "disagree": 0, "too_close_to_tell": 1}}, "PBEsol against r²SCAN+rVV10": {"on_each_member's_sign": {"agree": 5, "disagree": 0}, "on_each_pair's_order": {"agree": 9, "disagree": 0, "too_close_to_tell": 1}, "mean_difference": -1.9, "mean_absolute_difference_as_percent_of_the_mean_size": 6.8, "mean_absolute_difference_in_changes_between_members_as_percent_of_their_mean_size": 4.7}, "LDA against r²SCAN+rVV10": {"on_each_member's_sign": {"agree": 5, "disagree": 0}, "on_each_pair's_order": {"agree": 9, "disagree": 0, "too_close_to_tell": 1}, "mean_difference": 1.72, "mean_absolute_difference_as_percent_of_the_mean_size": 6.2, "mean_absolute_difference_in_changes_between_members_as_percent_of_their_mean_size": 14.2}}}, {"quantity": "the permittivity between fields of ±1 MV/cm along the most polarisable axis", "methods_and_checks": ["DFT in VASP at 0 K, in small ordered cells, from structures that the learned potential PET-MAD proposed. Each functional has its own relaxations. For such cells it has no check against measurements. A doped cell is one arrangement in one shape of cell, either of which can decide the sign of a change."], "members": [{"member": "1 O vacancy", "note": "Its own record lists a doubt.", "r²SCAN+rVV10": 32.3, "PBEsol": 35.2, "LDA": 31.3}, {"member": "1 W for Zr", "note": "As the cell repeats, its added W and Mg atoms form endless rows of sites under 4 Å apart.", "r²SCAN+rVV10": 46.8, "PBEsol": 50.6, "LDA": 40.9}, {"member": "2 La for Sr", "note": "As the cell repeats, its added La and Mg atoms form endless rows of sites under 4 Å apart. Its own record lists a doubt.", "r²SCAN+rVV10": 32.0, "PBEsol": 34.9, "LDA": 31.8}, {"member": "2 Nb for Zr", "note": "As the cell repeats, its added Mg and Nb atoms form endless sheets of sites under 4 Å apart.", "r²SCAN+rVV10": 45.4, "PBEsol": 50.0, "LDA": 41.0}, {"member": "2 Ta for Zr", "note": "As the cell repeats, its added Mg and Ta atoms form endless sheets of sites under 4 Å apart.", "r²SCAN+rVV10": 39.0, "PBEsol": 42.3, "LDA": 37.4}], "agreement": {"margin": 1.2, "all methods": {"on_each_member's_sign": {"agree": 5, "disagree": 0}, "on_each_pair's_order": {"agree": 8, "disagree": 0, "too_close_to_tell": 2}}, "PBEsol against r²SCAN+rVV10": {"on_each_member's_sign": {"agree": 5, "disagree": 0}, "on_each_pair's_order": {"agree": 8, "disagree": 0, "too_close_to_tell": 2}, "mean_difference": 3.5, "mean_absolute_difference_as_percent_of_the_mean_size": 9.0, "mean_absolute_difference_in_changes_between_members_as_percent_of_their_mean_size": 10.1}, "LDA against r²SCAN+rVV10": {"on_each_member's_sign": {"agree": 5, "disagree": 0}, "on_each_pair's_order": {"agree": 8, "disagree": 0, "too_close_to_tell": 2}, "mean_difference": -2.62, "mean_absolute_difference_as_percent_of_the_mean_size": 6.7, "mean_absolute_difference_in_changes_between_members_as_percent_of_their_mean_size": 34.7}}}, {"quantity": "the gap, in eV", "methods_and_checks": ["DFT in VASP at 0 K, in small ordered cells, from structures that the learned potential PET-MAD proposed. Each functional has its own relaxations, but for the hybrids and any G₀W₀, which are on the r²SCAN+rVV10 structures. Of the checks against measurements that bear on such cells, HSE06 passed 1 and missed none, as the members' records say. A doped cell is one arrangement in one shape of cell, either of which can decide the sign of a change."], "members": [{"member": "1 O vacancy", "note": "Its own record lists a doubt.", "r²SCAN+rVV10": 3.45, "PBEsol": 3.13, "LDA": 3.16, "HSE06": 4.52, "dielectric-dependent hybrid": 5.02}, {"member": "1 W for Zr", "note": "As the cell repeats, its added W and Mg atoms form endless rows of sites under 4 Å apart.", "r²SCAN+rVV10": 2.58, "PBEsol": 2.26, "LDA": 2.22, "HSE06": 3.59, "dielectric-dependent hybrid": 4.05}, {"member": "2 La for Sr", "note": "As the cell repeats, its added La and Mg atoms form endless rows of sites under 4 Å apart. Its own record lists a doubt.", "r²SCAN+rVV10": 4.19, "PBEsol": 3.65, "LDA": 3.65, "HSE06": 5.29, "dielectric-dependent hybrid": 5.71}, {"member": "2 Nb for Zr", "note": "As the cell repeats, its added Mg and Nb atoms form endless sheets of sites under 4 Å apart.", "r²SCAN+rVV10": 3.4, "PBEsol": 2.98, "LDA": 2.98, "HSE06": 4.45, "dielectric-dependent hybrid": 4.86}, {"member": "2 Ta for Zr", "note": "As the cell repeats, its added Mg and Ta atoms form endless sheets of sites under 4 Å apart.", "r²SCAN+rVV10": 3.81, "PBEsol": 3.3, "LDA": 3.28, "HSE06": 4.86, "dielectric-dependent hybrid": 5.32}], "agreement": {"margin": 0.02, "all methods": {"on_each_member's_sign": {"agree": 5, "disagree": 0}, "on_each_pair's_order": {"agree": 10, "disagree": 0}}, "PBEsol against r²SCAN+rVV10": {"on_each_member's_sign": {"agree": 5, "disagree": 0}, "on_each_pair's_order": {"agree": 10, "disagree": 0}, "mean_difference": -0.422, "mean_absolute_difference_as_percent_of_the_mean_size": 12.1, "mean_absolute_difference_in_changes_between_members_as_percent_of_their_mean_size": 17.4}, "LDA against r²SCAN+rVV10": {"on_each_member's_sign": {"agree": 5, "disagree": 0}, "on_each_pair's_order": {"agree": 10, "disagree": 0}, "mean_difference": -0.428, "mean_absolute_difference_as_percent_of_the_mean_size": 12.3, "mean_absolute_difference_in_changes_between_members_as_percent_of_their_mean_size": 18.5}, "HSE06 against r²SCAN+rVV10": {"on_each_member's_sign": {"agree": 5, "disagree": 0}, "on_each_pair's_order": {"agree": 10, "disagree": 0}, "mean_difference": 1.06, "mean_absolute_difference_as_percent_of_the_mean_size": 30.3, "mean_absolute_difference_in_changes_between_members_as_percent_of_their_mean_size": 5.5}, "dielectric-dependent hybrid against r²SCAN+rVV10": {"on_each_member's_sign": {"agree": 5, "disagree": 0}, "on_each_pair's_order": {"agree": 10, "disagree": 0}, "mean_difference": 1.51, "mean_absolute_difference_as_percent_of_the_mean_size": 43.2, "mean_absolute_difference_in_changes_between_members_as_percent_of_their_mean_size": 7.4}}}]}